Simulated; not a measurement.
{"formula": "RbUH2Br8", "space_group": "P-1", "property": "magnetic ordering temperature, exchange couplings and magnons", "method": {"name": "r²SCAN+rVV10 fit to collinear orders' energies, with a classical Monte Carlo", "program": "The DFT code and UppASD 6.0.2", "known_error": "Our tests had too few crystals with such spins to give its error."}, "notes": ["These values belong to the calculated collinear order, which may well not be the real one, and another order would have others.", "The couplings are from the energies of collinear orders, with the relaxed crystal held. 14 runs were made, in cells of up to 24 atoms. The k-meshes have 16 to 18 points.", "The Curie–Weiss temperature is much rougher than an ordering temperature, and can have the wrong sign where couplings compete.", "With the same couplings, quantum spins S would have mean-field and Curie–Weiss temperatures (S + 1)/S times as large as these classical ones.", "The remaining notes are on the crystal's structure and ground state.", "A partly filled 5f shell has several states in r²SCAN, and a calculation can end in one that is up to 0.1 eV per atom above the lowest, with another gap and another ranking of the magnetic orders.", "The ground state's moments on uranium are the spins alone, without the orbital moments that spin–orbit coupling brings. The real moments on uranium, and their order, may be quite different, or they may vanish.", "r²SCAN puts the filled 5f levels of uranium too high and the empty ones too low, so the real gap may be much wider than r²SCAN's, as it was by 1.5 to 2 eV in our tests of three dioxides.", "With spin–orbit coupling a gap in r²SCAN+rVV10 is usually too narrow, so it needn't be nearer the real one than the gap without.", "r²SCAN+rVV10 can choose the wrong magnetic order, or give one to a crystal that really has none."], "caution": "Some of these results are doubtful; see the notes after them.", "structure": {"cell": {"a": 6.761, "b": 6.618, "c": 9.464, "alpha": 80.44, "beta": 75.22, "gamma": 78.32}, "sites": [["Rb", "1a", 0, 0, 0], ["U", "1b", 0, 0, 0.5], ["H", "2i", 0.2897, 0.5538, 0.7293], ["Br", "2i", 0.2571, 0.09, 0.6459], ["Br", "2i", 0.2444, 0.6321, 0.4646], ["Br", "2i", 0.2254, 0.1655, 0.2437], ["Br", "2i", 0.2967, 0.4973, 0.8818]], "relaxed_in": "r²SCAN+rVV10", "starting_structure": "a calculated one from the Alexandria database"}, "values": {"curie_temperature_K": null}, "ground_state": {"method": "r²SCAN+rVV10", "program": "dft", "energy_above_hull_meV_per_atom": 22, "magnetic_order": "ferromagnetic", "kind_of_order_is_decided_in_this_method": false}, "notes_on_the_results": {"notes": ["Because of the f moments of U, none of the figures below is given as a value.", "They are fitted to E = −Σ J e·e over pairs of unit vectors, so a positive J favours parallel spins. There are 4 couplings, out to 9.5 Å, which take in those of longer bonds. Of the couplings, 1 is too small to tell from none, and taken as none. The fit misses the energies by 0.00 meV per spin, where those energies span 0.30 meV per spin. The spins are U 1.0 μB, by the orders' net moments. Spin–orbit coupling is left out, and the functional describes the f moments of U badly, so what follows may be far from the truth. One of the orders lies 0.29 meV per spin below the calculated order.", "The chief couplings in meV, each with the first atom's number of such neighbours: U–U −0.01 (2 at 6.62 Å), −0.03 (2 at 6.76 Å), −0.12 (2 at 8.45 Å).", "All of one atom's couplings add up to: U −0.32 meV.", "Cooled in UppASD, the model ends in a spiral or canted state, 0.29 meV per spin below this order. In that state the U–U pairs at 6.76 Å that are parallel in this order have a mean cosine of −1.00, and the U–U pairs at 8.45 Å that are parallel in this order have a mean cosine of −1.00.", "In a classical Monte Carlo (UppASD) the cooled state orders at 0.29 K, against 1.0 K in mean field. That state isn't the collinear order that was calculated. In one direction its order has next to no stiffness, since its layers or chains are hardly coupled or since couplings cancel, and a lone layer or chain of such spins never quite orders. So the Monte Carlo's figure is only an estimate: the temperature at which the order spreads across the finite sample that was simulated, or across one of its layers. Whether and where the real crystal orders would depend on its anisotropy and on quantum fluctuations, which are left out. The Curie–Weiss temperature is −1.2 K for these classical spins.", "The remaining notes are on the crystal's structure and ground state.", "The crystal's relaxation moved far from the starting structure.", "The magnetic order is undecided, since the lowest states are too close to rank with confidence."]}, "run_times": {"this_property": ["r²SCAN+rVV10 single point, 14 runs (24 atoms, spin-polarised): from 9 s (16 k-points) to 52 s (18 k-points) on 16 vCPUs, summing to 4.3 min.", "UppASD, classical Heisenberg Monte Carlo temperature scan with the model's ground state (1 spin and 3 couplings per cell, supercells of some thousands of spins): 32 s on 16 vCPUs (AMD EPYC).", "Together these used 77 vCPU-minutes."]}}